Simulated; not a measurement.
{"series": "Adatoms on Ti(0001)", "what_changes": "the adatom", "about": "These values are gathered from the members' own records, and the series may have further members that aren't given here. A pair of members is compared in the methods that have both. The methods disagree on it if two put it in opposite orders, each by more than any stated margin, and it's otherwise too close to tell if one is within that margin. Signs are counted likewise. A percentage is null where the mean size is within the margin. Agreement between methods doesn't show that they're right.", "quantities": [{"quantity": "barrier for hopping, in the easiest direction, in eV", "methods_and_checks": ["Plane-wave PAW in the DFT code. Sites and paths were searched on a learned potential that was corrected to each member's first method, and were converged in every semilocal one, while any hybrid's values are single points. A barrier for hopping is the highest saddle on the lowest route that was found from the adatom's lowest site to a copy of it, less that site's energy. On flat faces, mostly of metals, r²SCAN+rVV10's barriers have a median error of 26% against 87 measurements, which misses our mark of 20%."], "members": [{"member": "H", "note": "Its own record lists a doubt.", "PBEsol": 0.254, "r²SCAN+rVV10": 0.295, "RPBE": 0.251}, {"member": "B", "note": "Its own record lists a doubt, and the adatom is only metastable on the surface. A rearranged structure has an adsorption energy of -7.09 eV in PBEsol.", "PBEsol": 0.181, "r²SCAN+rVV10": 0.206, "RPBE": 0.234}, {"member": "N", "note": "Its own record lists a doubt.", "PBEsol": 0.475, "r²SCAN+rVV10": 0.47, "RPBE": 0.614}, {"member": "O", "note": "Its own record lists a doubt.", "PBEsol": 0.682, "r²SCAN+rVV10": 0.645, "RPBE": 0.642}, {"member": "F", "note": "Its own record lists a doubt.", "PBEsol": 0.352, "r²SCAN+rVV10": 0.449, "RPBE": 0.339}, {"member": "Na", "note": "Its own record lists a doubt.", "PBEsol": 0.003, "r²SCAN+rVV10": 0.006, "RPBE": 0.009}, {"member": "Mg", "note": "Its own record lists a doubt.", "PBEsol": 0.031, "r²SCAN+rVV10": 0.2, "RPBE": 0.061}, {"member": "Al", "note": "Its own record lists a doubt.", "PBEsol": 0.054, "r²SCAN+rVV10": 0.027, "RPBE": 0.089}, {"member": "Si", "note": "Its own record lists a doubt.", "PBEsol": 0.086, "r²SCAN+rVV10": 0.04, "RPBE": 0.107}, {"member": "P", "note": "Its own record lists a doubt.", "PBEsol": 0.273, "r²SCAN+rVV10": 0.25, "RPBE": 0.111}, {"member": "S", "note": "Its own record lists a doubt.", "PBEsol": 0.244, "r²SCAN+rVV10": 0.179, "RPBE": 0.165}, {"member": "Cl", "note": "Its own record lists a doubt.", "PBEsol": 0.116, "r²SCAN+rVV10": 0.263, "RPBE": 0.195}, {"member": "Ti", "note": "Its own record lists a doubt.", "PBEsol": 0.104, "r²SCAN+rVV10": 0.262, "RPBE": 0.081}, {"member": "V", "note": "Its own record lists a doubt.", "PBEsol": 0.062, "r²SCAN+rVV10": 0.031, "RPBE": 0.034}, {"member": "Cr", "note": "Its own record lists a doubt.", "PBEsol": 0.066, "r²SCAN+rVV10": 0.009, "RPBE": 0.01}, {"member": "Mn", "note": "Its own record lists a doubt.", "PBEsol": 0.136, "r²SCAN+rVV10": 0.076, "RPBE": 0.021}, {"member": "Fe", "note": "Its own record lists a doubt.", "PBEsol": 0.298, "r²SCAN+rVV10": 0.095, "RPBE": 0.185}, {"member": "Co", "note": "Its own record lists a doubt, and the adatom is only metastable on the surface.", "PBEsol": 0.277, "r²SCAN+rVV10": 0.126, "RPBE": 0.222}, {"member": "Ni", "note": "Its own record lists a doubt.", "PBEsol": 0.189, "r²SCAN+rVV10": 0.118, "RPBE": 0.155}, {"member": "Cu", "note": "Its own record lists a doubt.", "PBEsol": 0.029, "r²SCAN+rVV10": 0.023, "RPBE": 0.028}, {"member": "Zn", "note": "Its own record lists a doubt.", "PBEsol": 0.087, "r²SCAN+rVV10": 0.043, "RPBE": 0.098}, {"member": "Ga", "note": "Its own record lists a doubt.", "PBEsol": 0.085, "r²SCAN+rVV10": 0.061, "RPBE": 0.117}, {"member": "Ge", "note": "Its own record lists a doubt.", "PBEsol": 0.043, "r²SCAN+rVV10": 0.07, "RPBE": 0.138}, {"member": "Y", "note": "Its own record lists a doubt.", "PBEsol": 0.072, "r²SCAN+rVV10": 0.071, "RPBE": 0.057}, {"member": "Zr", "note": "Its own record lists a doubt.", "PBEsol": 0.088, "r²SCAN+rVV10": 0.138, "RPBE": 0.085}, {"member": "Nb", "note": "Its own record lists a doubt.", "PBEsol": 0.038, "r²SCAN+rVV10": 0.032, "RPBE": 0.025}, {"member": "Mo", "note": "Its own record lists a doubt.", "PBEsol": 0.229, "r²SCAN+rVV10": 0.05, "RPBE": 0.152}, {"member": "Ru", "note": "Its own record lists a doubt.", "PBEsol": 0.325, "r²SCAN+rVV10": 0.208, "RPBE": 0.263}, {"member": "Rh", "note": "Its own record lists a doubt.", "PBEsol": 0.313, "r²SCAN+rVV10": 0.217, "RPBE": 0.264}, {"member": "Pd", "note": "Its own record lists a doubt.", "PBEsol": 0.218, "r²SCAN+rVV10": 0.15, "RPBE": 0.179}, {"member": "Ag", "note": "Its own record lists a doubt.", "PBEsol": 0.044, "r²SCAN+rVV10": 0.04, "RPBE": 0.033}, {"member": "Sn", "note": "Its own record lists a doubt.", "PBEsol": 0.018, "r²SCAN+rVV10": 0.012, "RPBE": 0.032}, {"member": "Sb", "note": "Its own record lists a doubt.", "PBEsol": 0.087, "r²SCAN+rVV10": 0.1, "RPBE": 0.044}, {"member": "Hf", "note": "Its own record lists a doubt.", "PBEsol": 0.028, "r²SCAN+rVV10": 0.046, "RPBE": 0.028}, {"member": "Ta", "note": "Its own record lists a doubt.", "PBEsol": 0.064, "r²SCAN+rVV10": 0.024, "RPBE": 0.052}, {"member": "W", "note": "Its own record lists a doubt.", "PBEsol": 0.18, "r²SCAN+rVV10": 0.092, "RPBE": 0.155}, {"member": "Re", "note": "Its own record lists a doubt.", "PBEsol": 0.284, "r²SCAN+rVV10": 0.208, "RPBE": 0.245}, {"member": "Os", "note": "Its own record lists a doubt.", "PBEsol": 0.326, "r²SCAN+rVV10": 0.238, "RPBE": 0.273}, {"member": "Ir", "note": "Its own record lists a doubt.", "PBEsol": 0.33, "r²SCAN+rVV10": 0.272, "RPBE": 0.293}, {"member": "Pt", "note": "Its own record lists a doubt.", "PBEsol": 0.273, "r²SCAN+rVV10": 0.186, "RPBE": 0.239}, {"member": "Au", "note": "Its own record lists a doubt.", "PBEsol": 0.108, "r²SCAN+rVV10": 0.097, "RPBE": 0.097}, {"member": "Pb", "note": "Its own record lists a doubt.", "PBEsol": 0.036, "r²SCAN+rVV10": 0.072, "RPBE": 0.052}, {"member": "Bi", "note": "Its own record lists a doubt.", "PBEsol": 0.038, "r²SCAN+rVV10": 0.049, "RPBE": 0.05}], "agreement": {"margin": 0.02, "all methods": {"on_each_member's_sign": {"agree": 40, "disagree": 0, "too_close_to_tell": 3}, "on_each_pair's_order": {"agree": 568, "disagree": 137, "too_close_to_tell": 198}}, "r²SCAN+rVV10 against PBEsol": {"on_each_member's_sign": {"agree": 40, "disagree": 0, "too_close_to_tell": 3}, "on_each_pair's_order": {"agree": 623, "disagree": 96, "too_close_to_tell": 184}, "mean_difference": -0.0228, "mean_absolute_difference_as_percent_of_the_mean_size": 35.6, "mean_absolute_difference_in_changes_between_members_as_percent_of_their_mean_size": 55.3}, "RPBE against PBEsol": {"on_each_member's_sign": {"agree": 40, "disagree": 0, "too_close_to_tell": 3}, "on_each_pair's_order": {"agree": 677, "disagree": 51, "too_close_to_tell": 175}, "mean_difference": -0.0163, "mean_absolute_difference_as_percent_of_the_mean_size": 24.7, "mean_absolute_difference_in_changes_between_members_as_percent_of_their_mean_size": 38.4}}}, {"quantity": "adsorption energy, in eV", "methods_and_checks": ["Plane-wave PAW in the DFT code. Sites and paths were searched on a learned potential that was corrected to each member's first method, and were converged in every semilocal one, while any hybrid's values are single points. An adsorption energy is from the clean slab and the free atom, and is negative where the atom binds. Against 26 measured adsorption energies of metal atoms, nearly all on metals, r²SCAN+rVV10's median error is 26% (0.53 eV; always guessing the measured median gives 15%), and it binds too strongly in 21. That misses our mark of 10%."], "members": [{"member": "H", "note": "Its own record lists a doubt.", "PBEsol": -3.512, "r²SCAN+rVV10": -3.545, "RPBE": -3.273}, {"member": "B", "note": "Its own record lists a doubt, and the adatom is only metastable on the surface. A rearranged structure has an adsorption energy of -7.09 eV in PBEsol.", "PBEsol": -5.977, "r²SCAN+rVV10": -5.472, "RPBE": -5.205}, {"member": "C", "note": "Its own record lists a doubt, and the adatom is only metastable on the surface. A rearranged structure has an adsorption energy of -9.75 eV in PBEsol.", "PBEsol": -8.812, "r²SCAN+rVV10": -8.115, "RPBE": -7.664}, {"member": "N", "note": "Its own record lists a doubt.", "PBEsol": -8.556, "r²SCAN+rVV10": -7.816, "RPBE": -7.647}, {"member": "O", "note": "Its own record lists a doubt.", "PBEsol": -9.41, "r²SCAN+rVV10": -8.894, "RPBE": -8.437}, {"member": "F", "note": "Its own record lists a doubt.", "PBEsol": -6.883, "r²SCAN+rVV10": -6.577, "RPBE": -6.134}, {"member": "Na", "note": "Its own record lists a doubt.", "PBEsol": -2.086, "r²SCAN+rVV10": -1.82, "RPBE": -1.675}, {"member": "Mg", "note": "Its own record lists a doubt.", "PBEsol": -2.166, "r²SCAN+rVV10": -2.141, "RPBE": -1.636}, {"member": "Al", "note": "Its own record lists a doubt.", "PBEsol": -3.92, "r²SCAN+rVV10": -3.688, "RPBE": -3.258}, {"member": "Si", "note": "Its own record lists a doubt.", "PBEsol": -5.483, "r²SCAN+rVV10": -5.058, "RPBE": -4.699}, {"member": "P", "note": "Its own record lists a doubt.", "PBEsol": -6.092, "r²SCAN+rVV10": -5.687, "RPBE": -5.194}, {"member": "S", "note": "Its own record lists a doubt.", "PBEsol": -7.059, "r²SCAN+rVV10": -6.766, "RPBE": -6.167}, {"member": "Cl", "note": "Its own record lists a doubt.", "PBEsol": -5.315, "r²SCAN+rVV10": -5.209, "RPBE": -4.62}, {"member": "Ti", "note": "Its own record lists a doubt.", "PBEsol": -5.085, "r²SCAN+rVV10": -4.198, "RPBE": -4.108}, {"member": "V", "note": "Its own record lists a doubt.", "PBEsol": -4.73, "r²SCAN+rVV10": -3.986, "RPBE": -3.86}, {"member": "Cr", "note": "Its own record lists a doubt.", "PBEsol": -3.431, "r²SCAN+rVV10": -2.904, "RPBE": -2.713}, {"member": "Mn", "note": "Its own record lists a doubt.", "PBEsol": -3.689, "r²SCAN+rVV10": -3.083, "RPBE": -2.788}, {"member": "Fe", "note": "Its own record lists a doubt.", "PBEsol": -5.258, "r²SCAN+rVV10": -3.9, "RPBE": -3.853}, {"member": "Co", "note": "Its own record lists a doubt, and the adatom is only metastable on the surface.", "PBEsol": -5.772, "r²SCAN+rVV10": -4.153, "RPBE": -4.328}, {"member": "Ni", "note": "Its own record lists a doubt.", "PBEsol": -5.604, "r²SCAN+rVV10": -4.484, "RPBE": -4.387}, {"member": "Cu", "note": "Its own record lists a doubt.", "PBEsol": -3.883, "r²SCAN+rVV10": -3.616, "RPBE": -3.044}, {"member": "Zn", "note": "Its own record lists a doubt.", "PBEsol": -1.865, "r²SCAN+rVV10": -1.707, "RPBE": -1.185}, {"member": "Ga", "note": "Its own record lists a doubt.", "PBEsol": -3.661, "r²SCAN+rVV10": -3.408, "RPBE": -2.895}, {"member": "Ge", "note": "Its own record lists a doubt.", "PBEsol": -5.033, "r²SCAN+rVV10": -4.735, "RPBE": -4.248}, {"member": "Y", "note": "Its own record lists a doubt.", "PBEsol": -5.149, "r²SCAN+rVV10": -4.619, "RPBE": -4.177}, {"member": "Zr", "note": "Its own record lists a doubt.", "PBEsol": -6.108, "r²SCAN+rVV10": -5.136, "RPBE": -4.985}, {"member": "Nb", "note": "Its own record lists a doubt.", "PBEsol": -6.111, "r²SCAN+rVV10": -5.186, "RPBE": -4.957}, {"member": "Mo", "note": "Its own record lists a doubt.", "PBEsol": -5.595, "r²SCAN+rVV10": -4.05, "RPBE": -4.192}, {"member": "Ru", "note": "Its own record lists a doubt.", "PBEsol": -7.965, "r²SCAN+rVV10": -6.458, "RPBE": -6.37}, {"member": "Rh", "note": "Its own record lists a doubt.", "PBEsol": -7.659, "r²SCAN+rVV10": -6.31, "RPBE": -6.163}, {"member": "Pd", "note": "Its own record lists a doubt.", "PBEsol": -5.434, "r²SCAN+rVV10": -4.982, "RPBE": -4.232}, {"member": "Ag", "note": "Its own record lists a doubt.", "PBEsol": -3.282, "r²SCAN+rVV10": -3.019, "RPBE": -2.405}, {"member": "Sn", "note": "Its own record lists a doubt.", "PBEsol": -4.555, "r²SCAN+rVV10": -4.326, "RPBE": -3.775}, {"member": "Sb", "note": "Its own record lists a doubt.", "PBEsol": -4.837, "r²SCAN+rVV10": -4.539, "RPBE": -3.954}, {"member": "Hf", "note": "Its own record lists a doubt.", "PBEsol": -6.032, "r²SCAN+rVV10": -5.297, "RPBE": -4.86}, {"member": "Ta", "note": "Its own record lists a doubt.", "PBEsol": -6.865, "r²SCAN+rVV10": -6.001, "RPBE": -5.524}, {"member": "W", "note": "Its own record lists a doubt.", "PBEsol": -6.806, "r²SCAN+rVV10": -5.482, "RPBE": -5.4}, {"member": "Re", "note": "Its own record lists a doubt.", "PBEsol": -7.46, "r²SCAN+rVV10": -6.207, "RPBE": -5.89}, {"member": "Os", "note": "Its own record lists a doubt.", "PBEsol": -9.066, "r²SCAN+rVV10": -7.755, "RPBE": -7.439}, {"member": "Ir", "note": "Its own record lists a doubt.", "PBEsol": -9.241, "r²SCAN+rVV10": -8.038, "RPBE": -7.667}, {"member": "Pt", "note": "Its own record lists a doubt.", "PBEsol": -7.909, "r²SCAN+rVV10": -7.199, "RPBE": -6.574}, {"member": "Au", "note": "Its own record lists a doubt.", "PBEsol": -4.695, "r²SCAN+rVV10": -4.433, "RPBE": -3.646}, {"member": "Pb", "note": "Its own record lists a doubt.", "PBEsol": -4.296, "r²SCAN+rVV10": -4.046, "RPBE": -3.54}, {"member": "Bi", "note": "Its own record lists a doubt.", "PBEsol": -4.473, "r²SCAN+rVV10": -4.084, "RPBE": -3.634}], "agreement": {"margin": 0.02, "all methods": {"on_each_member's_sign": {"agree": 44, "disagree": 0}, "on_each_pair's_order": {"agree": 862, "disagree": 72, "too_close_to_tell": 12}}, "r²SCAN+rVV10 against PBEsol": {"on_each_member's_sign": {"agree": 44, "disagree": 0}, "on_each_pair's_order": {"agree": 871, "disagree": 68, "too_close_to_tell": 7}, "mean_difference": 0.652, "mean_absolute_difference_as_percent_of_the_mean_size": 11.7, "mean_absolute_difference_in_changes_between_members_as_percent_of_their_mean_size": 23.5}, "RPBE against PBEsol": {"on_each_member's_sign": {"agree": 44, "disagree": 0}, "on_each_pair's_order": {"agree": 901, "disagree": 30, "too_close_to_tell": 15}, "mean_difference": 1.01, "mean_absolute_difference_as_percent_of_the_mean_size": 18.0, "mean_absolute_difference_in_changes_between_members_as_percent_of_their_mean_size": 17.3}}}, {"quantity": "barrier for exchange with a surface atom, in eV", "methods_and_checks": ["Plane-wave PAW in the DFT code. Sites and paths were searched on a learned potential that was corrected to each member's first method, and were converged in every semilocal one, while any hybrid's values are single points. In an exchange the adatom takes a surface atom's place, and that atom becomes the adatom. On flat faces, mostly of metals, r²SCAN+rVV10's barriers have a median error of 26% against 87 measurements, which misses our mark of 20%."], "members": [{"member": "Si", "note": "Its own record lists a doubt.", "PBEsol": 0.486, "r²SCAN+rVV10": 1.081, "RPBE": 0.928}, {"member": "Mn", "note": "Its own record lists a doubt.", "PBEsol": 0.602}, {"member": "Co", "note": "Its own record lists a doubt, and the adatom is only metastable on the surface.", "PBEsol": 0.989, "RPBE": 1.333}, {"member": "Mo", "note": "Its own record lists a doubt.", "PBEsol": 0.584, "RPBE": 0.975}, {"member": "W", "note": "Its own record lists a doubt.", "PBEsol": 0.602, "r²SCAN+rVV10": 1.117, "RPBE": 1.006}], "agreement": {"margin": 0.02, "all methods": {"on_each_member's_sign": {"agree": 4, "disagree": 0}, "on_each_pair's_order": {"agree": 5, "disagree": 0, "too_close_to_tell": 1}}, "RPBE against PBEsol": {"on_each_member's_sign": {"agree": 4, "disagree": 0}, "on_each_pair's_order": {"agree": 5, "disagree": 0, "too_close_to_tell": 1}, "mean_difference": 0.395, "mean_absolute_difference_as_percent_of_the_mean_size": 59.4, "mean_absolute_difference_in_changes_between_members_as_percent_of_their_mean_size": 20.1}, "r²SCAN+rVV10 against PBEsol": {"on_each_member's_sign": {"agree": 2, "disagree": 0}, "on_each_pair's_order": {"agree": 1, "disagree": 0}, "mean_difference": 0.555, "mean_absolute_difference_as_percent_of_the_mean_size": 102.0, "mean_absolute_difference_in_changes_between_members_as_percent_of_their_mean_size": 69.0}}}]}